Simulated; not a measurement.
{"formula": "CsHgBr3", "space_group": "Pm-3m", "property": "Bader charges", "method": {"name": "r²SCAN+rVV10, with Bader's analysis of the density", "program": "our DFT code", "known_error": "In our tests on over 100 crystals, our DFT code's and VASP's mean charges of an element differed by 0.01 e in the median, and by about 0.3 e at most, in perchlorates, where our DFT code's match a calculation with all the electrons."}, "notes": ["A Bader charge is not an oxidation state: in a salt it's usually smaller, and in an alloy it also counts how the atoms share the space.", "Our own script averages the atoms' charges, and gives any maximum of the density on a bond between two like atoms of a non-metal or metalloid to those atoms.", "Electrons between the atoms, as in an electride, count as an atom's unless the density has a maximum there.", "The values leave out spin–orbit coupling.", "The remaining notes are on the crystal's structure and ground state.", "A real form can lie above another if it is made at high pressure or temperature. DFT can also misrank two forms, as r²SCAN puts rutile above anatase, and hcp Co above bcc."], "structure": {"cell": {"a": 5.55}, "sites": [["Cs", "1a", 0, 0, 0], ["Hg", "1b", 0.5, 0.5, 0.5], ["Br", "3c", 0, 0.5, 0.5]], "relaxed_in": "r²SCAN+rVV10", "starting_structure": "a calculated one from the Materials Project"}, "values": {"mean_charges_e": {"Cs": 0.87, "Hg": 0.74, "Br": -0.54}, "mean_basin_volumes_Å3": {"Cs": 39.9, "Hg": 20.5, "Br": 36.9}}, "ground_state": {"method": "r²SCAN+rVV10", "program": "our DFT code", "energy_above_hull_meV_per_atom": 15, "magnetic_order": "none"}, "notes_on_the_results": {"notes": ["The remaining notes are on the crystal's structure and ground state.", "The crystal lies 15 meV per atom above another structure of this formula, one from the Materials Project in space group C2/c."]}, "run_times": {"this_property": ["Our DFT code, r²SCAN+rVV10 single point with Bader charges (5 atoms, 500 k-points): 9 s on 4 vCPUs (AMD EPYC)."]}}